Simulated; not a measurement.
{"formula": "BaPtAuSn2", "space_group": "P4/nmm", "property": "Mössbauer parameters", "of": {"nucleus": "197Au"}, "method": {"name": "r²SCAN", "program": "dft", "known_error": "Those of linear gold(I) were 11 to 38% too small, and those of square-planar gold(III) up to 1.9 mm/s off, most of all where the measured one is near zero."}, "notes": ["Spin–orbit coupling is left out, which can move the gradients at and beside Pt, Au and Sn. In our tests it moved some heavy elements' by next to nothing, and Bi's in Bi₂Se₃ by over half.", "The line was fitted to shifts from −1.47 to +2.45 mm/s, so one outside that range may be further off."], "values": {"sites": {"Au": {"isomer_shift_mm_per_s": null, "quadrupole_splitting_mm_per_s": -0.21, "Vzz_1e21_V_per_m2": -1.93, "asymmetry": 0, "Vzz_axis": "along c"}}}, "structure": {"origin_choice": 2, "cell": {"a": 4.823, "c": 10.806}, "sites": [["Ba", "2c", 0.25, 0.25, 0.2468], ["Pt", "2c", 0.25, 0.25, 0.6168], ["Au", "2a", 0.75, 0.25, 0], ["Sn", "2b", 0.75, 0.25, 0.5], ["Sn", "2c", 0.25, 0.25, 0.8653]], "relaxed_in": "r²SCAN", "starting_structure": "a calculated one from the Open Quantum Materials Database"}, "ground_state": {"method": "r²SCAN", "program": "dft", "energy_above_hull_meV_per_atom": 0, "magnetic_order": "none"}, "notes_on_the_results": {"notes": ["The parameters are for atoms at rest. Velocities are for the γ ray of 77.3 keV. The splitting has the sign of eQVzz, for the ground level's tabulated quadrupole moment Q of +547 mb (Stone, IAEA, INDC(NDS)-0833, 2021).", "At Au the isomer shift comes out as +3.18 mm/s.", "By Löwdin's projections in the DFT code, Au's d orbitals hold 9.66 electrons, and dxy + dx²−y² − (dxz + dyz)/2 − dz² is +0.01, with z along the axis of Vzz. These counts move charge from anions to cations, so they compare only between sites with like neighbours, and to about 0.03 electron. A positive imbalance makes Vzz more positive, but uneven p orbitals, which aren't counted, often outweigh it.", "The isomer shift is against a source in Pt, from the density at the nucleus by a straight line that is fitted to the measured shifts of 12 sites. It misses those by nearly a fifth of their range, so the shift isn't given as a value."]}, "run_times": {"this_property": ["r²SCAN single point with electric field gradients (10 atoms, 1,568 k-points): 1.8 min on 4 vCPUs (Intel Xeon).", "r²SCAN single point with electric field gradients on a coarser k-mesh as a check (10 atoms, 726 k-points): 2.7 min on 4 vCPUs (Intel Xeon).", "r²SCAN single point (10 atoms, 384 k-points): 33 s on 4 vCPUs (AMD EPYC).", "Together these used 20 vCPU-minutes."]}}